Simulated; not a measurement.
{"formula": "Ba3CeSe7", "space_group": "Imm2", "property": "relaxed structure and formation energy", "method": {"name": "r²SCAN+rVV10", "program": "dft", "known_error": "On compounds with a large volume per atom in our tests, it missed measured formation enthalpies by 0.06 eV per atom and volumes by 1.7% on average. Its competing phases and elements may have used any of our builds. Put on one zero, their energies agreed within 0.13 meV per atom in nine of ten, but about one magnetic run in fifty ended in another state."}, "notes": ["A learned potential took the relaxation's first steps, and DFT finished it. No distortion of lower symmetry was looked for, except any that an order of spins or orbitals brings, so the crystal may be unstable against one.", "The hull is built from a list of measured and predicted phases of these elements, in the same method. Most of those were relaxed by a learned potential and then loosely by DFT, which in a few left the potential's cell as it was.", "A label such as Ba1 counts that element's sites, in the structure's order.", "The formation energy is relative to bcc Ba, fcc Ce and trigonal Se.", "Our list of phases has no other structure of this formula, so none was compared.", "r²SCAN leaves the 4f electron of trivalent Ce at the Fermi level, which can make an insulator a metal. A partly filled 4f shell has several states in r²SCAN, and a calculation can end in one that is up to 0.1 eV per atom above the lowest."], "caution": "Some of these results are doubtful; see the notes after them.", "values": {"formation_energy_eV_per_atom": -1.859, "energy_above_hull_meV_per_atom": 0, "cohesive_energy_eV_per_atom": 4.58, "band_gap_eV": 1.04, "gap_is_direct": true, "least_direct_gap_eV": 1.04, "density_g_per_cm3": 5.39, "volume_Å3_per_atom": 30.95, "magnetic_order": "none", "dimensions_of_bonding": 3, "is_polar": true, "nearest_neighbours_Å": {"Se–Se": 2.37, "Ce–Se": 2.9, "Ba–Se": 3.27}, "neighbours": {"Ba1": "9 Se at 3.31 to 3.37 Å", "Ba2": "9 Se at 3.27 to 3.91 Å", "Ce": "8 Se at 2.90 to 3.03 Å", "Se1": "2 Ce at 2.94 Å (160° apart) and 3 Ba (2 at 3.28 and 1 at 3.36 Å)", "Se2": "1 Se at 2.37 Å, 1 Ce at 2.98 Å and 3 Ba (2 at 3.33 and 1 at 3.34 Å)", "Se3": "1 Ce at 2.90 Å and 4 Ba (3 at 3.27 and 1 at 3.37 Å)", "Se4": "1 Se at 2.37 Å, 1 Ce at 3.03 Å and 5 Ba (2 at 3.31, 1 at 3.56 and 2 at 3.91 Å)"}, "lowest_mixture_of_other_formulas": [{"formula": "Ba2CeSe6", "space_group": "P4_2/nmc", "share_of_atoms": 0.818, "formation_energy_eV_per_atom": -1.738, "structure_is_by_analogy": true}, {"formula": "BaSe", "space_group": "Fm-3m", "share_of_atoms": 0.182, "formation_energy_eV_per_atom": -2.395, "structure_is_from": "the Materials Project"}], "energy_above_that_mixture_meV_per_atom": -2}, "structure": {"cell": {"a": 5.784, "b": 12.408, "c": 9.49}, "sites": [["Ba", "2a", 0, 0, 0], ["Ba", "4d", 0, 0.2596, 0.2907], ["Ce", "2b", 0, 0.5, 0.9086], ["Se", "2a", 0, 0, 0.3543], ["Se", "4c", 0.295, 0, 0.6972], ["Se", "4d", 0, 0.2683, 0.9463], ["Se", "4d", 0, 0.4044, 0.6146]], "relaxed_in": "r²SCAN+rVV10", "before_relaxation": {"source": "a calculated one, made by putting other elements into a structure from the Materials Project or the Crystallography Open Database and relaxing it with the learned potential PET-OMat", "space_group": "Imm2", "cell": {"a": 5.862, "b": 12.597, "c": 9.612}, "sites": [["Ba", "2a", 0, 0, 0], ["Ba", "4d", 0, 0.2597, 0.2908], ["Ce", "2b", 0, 0.5, 0.9094], ["Se", "2a", 0, 0, 0.3548], ["Se", "4c", 0.2959, 0, 0.6957], ["Se", "4d", 0, 0.2694, 0.9469], ["Se", "4d", 0, 0.4051, 0.6174]]}}, "notes_on_the_results": {"notes": ["Through its 9 Se, Ba1 shares faces with 6 Ba and 2 Ce, edges with 2 Ba, and corners with 4 Ba and 4 Ce. Through its 9 Se, Ba2 shares faces with 3 Ba and 3 Ce, edges with 7 Ba, and corners with 3 Ba and 1 Ce. Through its 8 Se, Ce shares faces with 8 Ba, and corners with 6 Ba and 2 Ce.", "The relaxed crystal is itself among the listed phases, one built by analogy with a form of Ba₃ThSe₇.", "No moments survive from a start with parallel spins.", "The band gap is direct, at the zone-boundary point k = (0.5, 0, 0.5). The valence bands are as high at a point near k = (0.52, 0, 0), to within 0.01 eV. The conduction bands are as low at the zone-boundary point k = (0.5, 0.5, 0.5), to within 0.01 eV. Here k is in the reciprocal axes of the conventional cell.", "At its size, the gap in r²SCAN+rVV10 is typically 20 to 40% too narrow, by our tests, and can be under half the real one.", "Its Ce comes out tetravalent, with no moment, which is doubtful in a compound without N, O, F or Cl: in our tests Ce was trivalent in all 30 such compounds that had a gap and a measured structure, though most of their formulas ask for that. So the real crystal, if it exists, may have moments on Ce, and then a narrower gap or none, whatever the method's usual error."]}, "run_times": {"relaxation_and_ground_state": ["r²SCAN+rVV10 single point, 2 runs (11 atoms): 27 s (32 k-points, spin-polarised) and 65 s (135 k-points) on 4 vCPUs.", "r²SCAN+rVV10 relaxation (11 atoms, 72 k-points, 7 steps): 2.5 min on 4 vCPUs (AMD EPYC 7R43).", "r²SCAN+rVV10 single point with band energies (11 atoms, 32 k-points, bands at 57 k-points): 12 s on 16 vCPUs (AMD EPYC).", "r²SCAN+rVV10 single point with band energies (11 atoms, 32 k-points, bands at 42 k-points): 26 s on 4 vCPUs (AMD EPYC 9R45).", "Together these used 21 vCPU-minutes."]}}